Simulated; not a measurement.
{"formula": "RbCu2NiCl8", "space_group": "P-3", "property": "plasma frequency and Fermi velocity", "method": {"name": "r²SCAN+U+rVV10 (U = 3 eV on Cu and 2.4 eV on Ni)", "program": "The DFT code and BoltzTraP2 26.3.1", "known_error": "In our tests on 28 metals, its plasma frequencies missed the measured ones by 13% in the median and were mostly too high, most of all in the magnets Fe and FeSn, at 1.7 and 2.6 times the measured."}, "notes": ["BoltzTraP2 interpolated the bands from 374 irreducible k-points. The sums over the Fermi surface are at 300 K, without spin–orbit coupling. The plasma frequency is Drude's, unscreened. All electrons are taken to have one mean free path λ, which isn't calculated. Correlations that make electrons heavier are left out.", "These figures depend on the U, and this method can leave a real Mott insulator metallic.", "These are the figures of the magnetic order that is given, and can change much with that order.", "The remaining notes are on the crystal's structure and ground state.", "r²SCAN+U+rVV10 can choose the wrong magnetic order, or give one to a crystal that really has none."], "caution": "The crystal's structure or ground state is in some doubt; see the notes after the results.", "values": {"plasma_frequency_eV": 1.27, "rms_fermi_velocity_1e5_m_per_s": 1.67, "resistivity_times_mean_free_path_1e-16_ohm_m2": 56.9, "lowest_plasma_frequency_eV": 0.52, "highest_plasma_frequency_eV": 1.51, "resistivity_times_mean_free_path_along_best_axis_1e-16_ohm_m2": 41.8, "resistivity_times_mean_free_path_along_worst_axis_1e-16_ohm_m2": 205, "spin_polarisation_of_current_percent": -100}, "structure": {"cell": {"a": 6.111, "c": 8.459}, "sites": [["Rb", "1a", 0, 0, 0], ["Cu", "2d", "1/3", "2/3", 0.286], ["Ni", "1b", 0, 0, 0.5], ["Cl", "2d", "1/3", "2/3", 0.0282], ["Cl", "6g", -0.0246, 0.3002, 0.3355]], "relaxed_in": "r²SCAN+U+rVV10 (U = 3 eV on Cu and 2.4 eV on Ni)", "starting_structure": "a calculated one from the Alexandria database"}, "ground_state": {"method": "r²SCAN+U+rVV10", "program": "dft", "energy_above_hull_meV_per_atom": 132, "magnetic_order": "ferrimagnetic"}, "notes_on_the_results": {"notes": ["The plasma frequency is 1.51 eV in the ab plane and 0.52 along c, with a root mean square of 1.27.", "The resistivity times λ is 41.8 × 10⁻¹⁶ Ω m² in the ab plane and 205 along c, with a harmonic mean of 56.9.", "The mean plasma frequency is 0.01 eV for the majority spin and 1.27 eV for the minority spin, which add in squares. In these sums the two spins have 0.00 and 0.50 states per eV and atom. With one relaxation time, the current's spin polarisation is 100%, in favour of the minority spin.", "The remaining notes are on the crystal's structure and ground state.", "The crystal comes out as a metal with its U, which suits insulators: a U favours moments, and an order of charges or orbitals that would open a gap can be missed."]}, "run_times": {"this_property": ["r²SCAN+U+rVV10 single point with band energies, 5 runs (12 atoms, 384 k-points, spin-polarised): from 22 s (bands at 374 k-points) to 2.2 min (bands at 320 k-points) on 16 vCPUs, summing to 4.1 min.", "BoltzTraP2, band interpolation and Boltzmann transport, 3 runs (12 atoms, 12 bands): from 4 s (52 irreducible k-points) to 5 s (374 irreducible k-points) on 4 vCPUs (AMD EPYC), summing to 13 s.", "Together these used 67 vCPU-minutes."]}}